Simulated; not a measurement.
{"formula": "Y2Mn2Si2C", "space_group": "C2/m", "property": "magnetic moments under pressure", "method": {"name": "r²SCAN, from cells of slightly less and more volume with the shape and atoms relaxed, at 0 K", "program": "dft", "known_error": "In our tests of r²SCAN on three strongly magnetic metals, the net moment's fall with pressure was within 12% of the measured one in two of them, but three times too small in YFe₂, and in 29 crystals whose d ln m/d ln V was 1 or more, another meta-GGA found no magnetic order in half, and typically differed by a factor of two in the rest."}, "notes": ["The remaining notes are on the crystal's structure and ground state.", "r²SCAN can give a metal moments that are too large, or that the real one lacks, and can choose the wrong order."], "structure": {"cell": {"a": 10.846, "b": 3.873, "c": 6.971, "beta": 128.1}, "sites": [["Y", "4i", 0.4329, 0, 0.7093], ["Mn", "4i", 0.2021, 0, 0.0863], ["Si", "4i", 0.1413, 0, 0.6808], ["C", "2a", 0, 0, 0]], "relaxed_in": "r²SCAN", "starting_structure": "a calculated one from the Open Quantum Materials Database"}, "values": {"log_moment_slope_with_log_volume": 1.67, "hydrostatic_bulk_modulus_GPa": 99.5}, "ground_state": {"method": "r²SCAN", "program": "dft", "energy_above_hull_meV_per_atom": 0, "magnetic_order": "antiferromagnetic"}, "notes_on_the_results": {"notes": ["With 2% less and more volume (steps of 0.02 in ln V), and the shape and atoms relaxed, in the same magnetic order, the pressure changes by +2.07 and −1.91 GPa, which is a bulk modulus of 99.5 GPa. Each 1% of volume changes a by 0.36%, b by 0.27% and c by 0.37%, and the angles too.", "The integral of the spin density's size, which is 0.97 μB per atom, changes by −3.43% when squeezed and by +3.25% when stretched, so d ln m/d ln V is 1.67."]}, "run_times": {"this_property": ["r²SCAN relaxation in a fixed cell, 7 runs (7 atoms, 756 k-points, spin-polarised): from 20 s (2 steps) to 60 s (4 steps) on 16 vCPUs, summing to 4.2 min."]}}